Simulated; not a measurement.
{"formula": "Ba3SrPo4", "space_group": "Cmmm", "property": "refractive index and optical absorption", "method": {"name": "r²SCAN with spin–orbit coupling, by independent particles, with the shift that would give HSE06's gap without the coupling, and without excitons, local fields or phonons", "program": "dft", "known_error": "In our tests it missed 15 measured gaps of compounds of Tl, Pb or Bi by 0.4 eV on average, mostly too low, and eight refractive indices were 4% too high."}, "notes": ["Each transition is smeared by 0.1 eV, which limits how well an onset is placed.", "The remaining notes are on the crystal's structure and ground state.", "Nearly all the compounds of Po from which the hull is built are copies of like elements' compounds, so a missing competing phase is likelier than usual.", "Without spin–orbit coupling, the gap in r²SCAN+rVV10 of a compound of Pb, Bi or Po can be far wider than the real one, as it is in PbTe and Bi₂Te₃.", "With spin–orbit coupling a gap in r²SCAN+rVV10 is usually too narrow, so it needn't be nearer the real one than the gap without."], "caution": "Some of these results are doubtful; see the notes after them.", "structure": {"cell": {"a": 9.995, "b": 14.135, "c": 4.997}, "sites": [["Ba", "2a", 0, 0, 0], ["Ba", "4f", 0.25, 0.25, 0.5], ["Sr", "2b", 0.5, 0, 0], ["Po", "4h", 0.2582, 0, 0.5], ["Po", "4i", 0, 0.2541, 0]], "relaxed_in": "r²SCAN+rVV10", "starting_structure": "a guess, made by putting other elements into another crystal's structure, with its cell estimated from like compounds, by learned potentials and a fit to DFT's volumes"}, "values": {"refractive_index_at_long_wavelengths": 2.55, "electronic_permittivity": 6.5, "refractive_index_at_589_nm": 3.11, "refractive_index_at_589_nm_by_polarisation": {"along a": 3.12, "along b": 3.1, "along c": 3.11}, "birefringence_at_long_wavelengths": 0.002, "birefringence_at_589_nm": 0.018, "abbe_number": null, "onset_of_direct_absorption_at_1_per_μm_eV": 1.89, "onset_above_band_gap_eV": 0.55, "onset_of_direct_absorption_at_10_per_μm_eV": 2.29, "direct_absorption_at_589_nm_per_μm": 6.2, "efficiency_of_an_ideal_solar_cell_0.5_μm_thick_by_direct_absorption_percent": 17.4}, "ground_state": {"method": "r²SCAN+rVV10", "program": "dft", "energy_above_hull_meV_per_atom": 8, "magnetic_order": "none"}, "notes_on_the_results": {"notes": ["Every transition is moved up by 0.27 eV, which without the coupling would make the least direct gap 2.07 eV, as in HSE06. The coupling narrows r²SCAN's least direct gap by 0.73 eV, to 1.07 eV, which the shift makes 1.34 eV. It narrows r²SCAN's band gap by 0.73 eV, and the same change turns the 2.07 eV in HSE06 into 1.34 eV.", "Direct absorption that is under 1 per μm, but can still matter in a thick piece, begins at the least direct gap of 1.34 eV.", "The polarisations' onsets lie close together: their spread, from where one reaches 1 per μm to where all do, is 0.01 eV.", "Up to 8 eV, the mean ε₂, smoothed by 0.1 eV, has a peak of 8.0 at 5.3 eV.", "Light of 589 nm lies above the direct gap, so the index there is the real part of a complex one, which we haven't tested and which can change fast with the wavelength. The mean index rises by 0.1169 from 656 to 486 nm, for an Abbe number of 18.0, which doesn't count, since the crystal absorbs at or near those wavelengths.", "Sunlight (AM1.5G) offers 35.0 mA/cm² above the band gap of 1.34 eV, of which a film 500 nm thick on a mirror, with no reflection at its front, absorbs 18.3. With only the radiative loss of a perfect absorber with that gap, a film's efficiency would be 17.4%.", "Without the coupling, by the same functional and shift, absorption would reach 1 per μm at 2.51 eV, which is 0.44 eV above its band gap of 2.07 eV; at 589 nm the absorption would be 0.02 per μm and the index 2.76; a film's efficiency would be 10.8%."]}, "run_times": {"this_property": ["r²SCAN single point, 2 runs (8 atoms): 11 s (32 k-points) and 22 s (120 k-points) on 4 vCPUs (Intel Xeon).", "r²SCAN single point with band energies, 2 runs (8 atoms, 32 k-points): 21 s (bands at 18 k-points) and 32 s (bands at 45 k-points) on 4 vCPUs (Intel Xeon).", "HSE06 single point with band energies (8 atoms, 45 k-points, bands at 3 k-points): 40 s on 16 vCPUs (Intel Xeon).", "r²SCAN+SOC single point with band energies (8 atoms, 32 k-points, with a search for the band edges over many further k-points): 7.3 min on 16 vCPUs (Intel Xeon).", "r²SCAN+SOC single point with independent-particle optics (8 atoms, 54 k-points, 1,458-point k-mesh for the optics, 158 empty bands): 37 min on 32 vCPUs (Intel Xeon).", "r²SCAN single point with independent-particle optics (8 atoms, 54 k-points, 1,458-point k-mesh for the optics, 79 empty bands): 3.0 min on 16 vCPUs (Intel Xeon).", "r²SCAN single point with independent-particle optics (8 atoms, 54 k-points, 79 empty bands, k·p interpolation between the k-points): 13 min on 4 vCPUs (Intel Xeon).", "Together these used 24 vCPU-hours."]}}